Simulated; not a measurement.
{"series": "Ions by the loss of X from ZnClX, in the gas", "what_changes": "the ligand X", "about": "These values are gathered from the members' own records, and the series may have further members that aren't given here. A pair of members is compared in the methods that have both. The methods disagree on it if two put it in opposite orders, each by more than any stated margin, and it's otherwise too close to tell if one is within that margin. Signs are counted likewise. A percentage is null where the mean size is within the margin. Agreement between methods doesn't show that they're right.", "quantities": [{"quantity": "the threshold at 0 K of dissociative attachment, with the electron on what is lost, in eV", "methods_and_checks": ["A threshold is the least energy that an electron has to bring for the parts at rest, with no barrier or resonance calculated, and a negative one means that the step gives out energy. Single points in PySCF, in a triple-zeta basis with diffuse functions (quadruple zeta for CCSD(T)), on ωB97X-D3(BJ) structures, with a shared spin–orbit shift and, unless the value is vertical, zero-point energy. A member may never have been made. Each ion has the lowest form that any start reached. Other isomers weren't searched for, and may lie lower. Thresholds of attachment aren't checked against measurements."], "members": [{"member": "e⁻ + ZnCpCl → ZnCl + Cp⁻ (X = Cp)", "ωB97M-V": 1.14, "PBE0-D3(BJ)": 1.08, "r²SCAN-D4": 1.06, "B2GP-PLYP-D3(BJ)": 1.09, "CCSD(T)": 1.43}, {"member": "e⁻ + Zn(allyl)Cl → ZnCl + allyl⁻ (X = allyl, allyl)", "ωB97M-V": 2.0, "PBE0-D3(BJ)": 1.95, "r²SCAN-D4": 1.9, "B2GP-PLYP-D3(BJ)": 2.01, "CCSD(T)": 2.18}, {"member": "e⁻ + ZnHCl → ZnCl + H⁻ (X = H)", "ωB97M-V": 2.66, "PBE0-D3(BJ)": 2.66, "r²SCAN-D4": 2.66, "B2GP-PLYP-D3(BJ)": 2.78, "CCSD(T)": 2.71}, {"member": "e⁻ + ZnMeCl → ZnCl + CH3⁻ (X = Me)", "ωB97M-V": 3.18, "PBE0-D3(BJ)": 3.17, "r²SCAN-D4": 3.14, "B2GP-PLYP-D3(BJ)": 3.17, "CCSD(T)": 3.25}, {"member": "e⁻ + ZnEtCl → ZnCl + C2H5⁻ (X = Et)", "ωB97M-V": 3.2, "PBE0-D3(BJ)": 3.21, "r²SCAN-D4": 3.17, "B2GP-PLYP-D3(BJ)": 3.23, "CCSD(T)": 3.32}, {"member": "e⁻ + Zn(CH2tBu)Cl → ZnCl + CH2tBu⁻ (X = CH2tBu, neopentyl)", "ωB97M-V": 3.0, "PBE0-D3(BJ)": 3.01, "r²SCAN-D4": 2.95, "B2GP-PLYP-D3(BJ)": 3.04}, {"member": "e⁻ + Zn(CH2SiMe3)Cl → ZnCl + CH2SiMe3⁻ (X = CH2SiMe3, trimethylsilylmethyl)", "ωB97M-V": 2.39, "PBE0-D3(BJ)": 2.42, "r²SCAN-D4": 2.37, "B2GP-PLYP-D3(BJ)": 2.43}, {"member": "e⁻ + Zn(CH2Ph)Cl → ZnCl + CH2Ph⁻ (X = CH2Ph, benzyl)", "ωB97M-V": 1.77, "PBE0-D3(BJ)": 1.7, "r²SCAN-D4": 1.62, "B2GP-PLYP-D3(BJ)": 1.78}, {"member": "e⁻ + Zn(SiCl3)Cl → ZnCl + SiCl3⁻ (X = SiCl3, trichlorosilyl)", "ωB97M-V": 0.09, "PBE0-D3(BJ)": 0.16, "r²SCAN-D4": 0.19, "B2GP-PLYP-D3(BJ)": 0.18, "CCSD(T)": 0.25}, {"member": "e⁻ + Zn(GeH3)Cl → ZnCl + GeH3⁻ (X = GeH3, germyl)", "ωB97M-V": 1.33, "PBE0-D3(BJ)": 1.34, "r²SCAN-D4": 1.3, "B2GP-PLYP-D3(BJ)": 1.45, "CCSD(T)": 1.44}, {"member": "e⁻ + ZnFCl → ZnCl + F⁻ (X = F)", "ωB97M-V": 1.82, "PBE0-D3(BJ)": 1.77, "r²SCAN-D4": 1.83, "B2GP-PLYP-D3(BJ)": 1.76, "CCSD(T)": 1.94}, {"member": "e⁻ + ZnCl2 → ZnCl + Cl⁻ (X = Cl)", "ωB97M-V": 0.82, "PBE0-D3(BJ)": 0.8, "r²SCAN-D4": 0.79, "B2GP-PLYP-D3(BJ)": 0.8, "CCSD(T)": 0.95}, {"member": "e⁻ + ZnClBr → ZnCl + Br⁻ (X = Br)", "ωB97M-V": 0.57, "PBE0-D3(BJ)": 0.55, "r²SCAN-D4": 0.53, "B2GP-PLYP-D3(BJ)": 0.57, "CCSD(T)": 0.68}, {"member": "e⁻ + ZnClI → ZnCl + I⁻ (X = I)", "ωB97M-V": 0.27, "PBE0-D3(BJ)": 0.27, "r²SCAN-D4": 0.23, "B2GP-PLYP-D3(BJ)": 0.3, "CCSD(T)": 0.36}, {"member": "e⁻ + ZnCl(NH2) → ZnCl + NH2⁻ (X = NH2, amido)", "ωB97M-V": 2.84, "PBE0-D3(BJ)": 2.82, "r²SCAN-D4": 2.8, "B2GP-PLYP-D3(BJ)": 2.81, "CCSD(T)": 2.91}, {"member": "e⁻ + ZnCl(NMe2) → ZnCl + NMe2⁻ (X = NMe2, dimethylamido)", "ωB97M-V": 2.35, "PBE0-D3(BJ)": 2.27, "r²SCAN-D4": 2.21, "B2GP-PLYP-D3(BJ)": 2.39, "CCSD(T)": 2.57}, {"member": "e⁻ + ZnCl(NEtMe) → ZnCl + NEtMe⁻ (X = NEtMe, ethylmethylamido)", "ωB97M-V": 2.31, "PBE0-D3(BJ)": 2.24, "r²SCAN-D4": 2.19, "B2GP-PLYP-D3(BJ)": 2.34, "CCSD(T)": 2.54}, {"member": "e⁻ + ZnCl(NEt2) → ZnCl + NEt2⁻ (X = NEt2, diethylamido)", "ωB97M-V": 2.3, "PBE0-D3(BJ)": 2.23, "r²SCAN-D4": 2.19, "B2GP-PLYP-D3(BJ)": 2.33}, {"member": "e⁻ + ZnCl(NiPr2) → ZnCl + NiPr2⁻ (X = NiPr2, diisopropylamido)", "ωB97M-V": 2.29, "PBE0-D3(BJ)": 2.24, "r²SCAN-D4": 2.19, "B2GP-PLYP-D3(BJ)": 2.33}, {"member": "e⁻ + ZnCl(NC4H8) → ZnCl + NC4H8⁻ (X = NC4H8, pyrrolidino)", "ωB97M-V": 2.29, "PBE0-D3(BJ)": 2.22, "r²SCAN-D4": 2.12, "B2GP-PLYP-D3(BJ)": 2.31, "CCSD(T)": 2.47}, {"member": "e⁻ + ZnCl(NSi2H6) → ZnCl + NSi2H6⁻ (X = NSi2H6, disilylamido)", "ωB97M-V": 0.89, "PBE0-D3(BJ)": 0.86, "r²SCAN-D4": 0.79, "B2GP-PLYP-D3(BJ)": 1.01, "CCSD(T)": 1.1}, {"member": "e⁻ + ZnCl(hmds) → ZnCl + hmds⁻ (X = hmds, bis(trimethylsilyl)amido)", "ωB97M-V": 1.33, "PBE0-D3(BJ)": 1.35, "r²SCAN-D4": 1.3, "B2GP-PLYP-D3(BJ)": 1.42}, {"member": "e⁻ + ZnCl(OH) → ZnCl + OH⁻ (X = OH, hydroxo)", "ωB97M-V": 2.42, "PBE0-D3(BJ)": 2.39, "r²SCAN-D4": 2.41, "B2GP-PLYP-D3(BJ)": 2.37, "CCSD(T)": 2.51}, {"member": "e⁻ + ZnCl(OMe) → ZnCl + OCH3⁻ (X = OMe, methoxo)", "ωB97M-V": 1.96, "PBE0-D3(BJ)": 1.88, "r²SCAN-D4": 1.88, "B2GP-PLYP-D3(BJ)": 1.99, "CCSD(T)": 2.14}, {"member": "e⁻ + ZnCl(OEt) → ZnCl + OEt⁻ (X = OEt, ethoxo)", "ωB97M-V": 1.91, "PBE0-D3(BJ)": 1.82, "r²SCAN-D4": 1.82, "B2GP-PLYP-D3(BJ)": 1.92, "CCSD(T)": 2.08}, {"member": "e⁻ + ZnCl(OiPr) → ZnCl + OiPr⁻ (X = OiPr, isopropoxo)", "ωB97M-V": 1.85, "PBE0-D3(BJ)": 1.78, "r²SCAN-D4": 1.77, "B2GP-PLYP-D3(BJ)": 1.87, "CCSD(T)": 2.05}, {"member": "e⁻ + ZnCl(OtBu) → ZnCl + OtBu⁻ (X = OtBu, tert-butoxo)", "ωB97M-V": 1.84, "PBE0-D3(BJ)": 1.78, "r²SCAN-D4": 1.77, "B2GP-PLYP-D3(BJ)": 1.87}, {"member": "e⁻ + ZnCl(OCH2CF3) → ZnCl + OCH2CF3⁻ (X = OCH2CF3, 2,2,2-trifluoroethoxo)", "ωB97M-V": 1.26, "PBE0-D3(BJ)": 1.18, "r²SCAN-D4": 1.19, "B2GP-PLYP-D3(BJ)": 1.27}, {"member": "e⁻ + ZnCl(OPh) → ZnCl + OPh⁻ (X = OPh, phenoxo)", "ωB97M-V": 0.68, "PBE0-D3(BJ)": 0.58, "r²SCAN-D4": 0.59, "B2GP-PLYP-D3(BJ)": 0.69}, {"member": "e⁻ + ZnCl(OSiH3) → ZnCl + SiH3O⁻ (X = OSiH3, siloxo)", "ωB97M-V": 1.18, "PBE0-D3(BJ)": 1.12, "r²SCAN-D4": 1.09, "B2GP-PLYP-D3(BJ)": 1.23, "CCSD(T)": 1.35}, {"member": "e⁻ + ZnCl(StBu) → ZnCl + StBu⁻ (X = StBu, tert-butanethiolato)", "ωB97M-V": 1.37, "PBE0-D3(BJ)": 1.4, "r²SCAN-D4": 1.38, "B2GP-PLYP-D3(BJ)": 1.41}, {"member": "e⁻ + ZnCl(O2CH) → ZnCl + O2CH⁻ (X = O2CH, formato)", "ωB97M-V": 0.96, "PBE0-D3(BJ)": 0.86, "r²SCAN-D4": 0.9, "B2GP-PLYP-D3(BJ)": 0.92, "CCSD(T)": 1.17}, {"member": "e⁻ + ZnCl(OAc) → ZnCl + OAc⁻ (X = OAc, acetato)", "ωB97M-V": 1.2, "PBE0-D3(BJ)": 1.11, "r²SCAN-D4": 1.15, "B2GP-PLYP-D3(BJ)": 1.16, "CCSD(T)": 1.4}, {"member": "e⁻ + ZnCl(acac) → ZnCl + acac⁻ (X = acac, acetylacetonato)", "ωB97M-V": 1.42, "PBE0-D3(BJ)": 1.35, "r²SCAN-D4": 1.36, "B2GP-PLYP-D3(BJ)": 1.45}, {"member": "e⁻ + ZnCl(hfac) → ZnCl + hfac⁻ (X = hfac, hexafluoroacetylacetonato)", "ωB97M-V": 0.24, "PBE0-D3(BJ)": 0.18, "r²SCAN-D4": 0.18, "B2GP-PLYP-D3(BJ)": 0.26}, {"member": "e⁻ + ZnCl(Me-amd) → ZnCl + Me-amd⁻ (X = Me-amd, N,N'-dimethylacetamidinato)", "ωB97M-V": 2.01, "PBE0-D3(BJ)": 1.99, "r²SCAN-D4": 1.94, "B2GP-PLYP-D3(BJ)": 2.05}, {"member": "e⁻ + ZnCl(iPr-amd) → ZnCl + iPr-amd⁻ (X = iPr-amd, N,N'-diisopropylacetamidinato)", "ωB97M-V": 1.9, "PBE0-D3(BJ)": 1.9, "r²SCAN-D4": 1.83, "B2GP-PLYP-D3(BJ)": 1.96}, {"member": "e⁻ + ZnCl(dmae) → ZnCl + dmae⁻ (X = dmae, 2-dimethylaminoethoxo)", "ωB97M-V": 2.5, "PBE0-D3(BJ)": 2.4, "r²SCAN-D4": 2.39, "B2GP-PLYP-D3(BJ)": 2.56}, {"member": "e⁻ + ZnCl(dmp) → ZnCl + dmp⁻ (X = dmp, 3-dimethylaminopropyl)", "ωB97M-V": 3.56, "PBE0-D3(BJ)": 3.56, "r²SCAN-D4": 3.51, "B2GP-PLYP-D3(BJ)": 3.64}], "agreement": {"margin": 0.05, "all methods": {"on_each_member's_sign": {"agree": 39, "disagree": 0}, "on_each_pair's_order": {"agree": 684, "disagree": 6, "too_close_to_tell": 51}}, "PBE0-D3(BJ) against ωB97M-V": {"on_each_member's_sign": {"agree": 39, "disagree": 0}, "on_each_pair's_order": {"agree": 698, "disagree": 0, "too_close_to_tell": 43}, "mean_difference": -0.0385, "mean_absolute_difference_as_percent_of_the_mean_size": 2.7, "mean_absolute_difference_in_changes_between_members_as_percent_of_their_mean_size": 5.0}, "r²SCAN-D4 against ωB97M-V": {"on_each_member's_sign": {"agree": 39, "disagree": 0}, "on_each_pair's_order": {"agree": 700, "disagree": 0, "too_close_to_tell": 41}, "mean_difference": -0.0618, "mean_absolute_difference_as_percent_of_the_mean_size": 3.8, "mean_absolute_difference_in_changes_between_members_as_percent_of_their_mean_size": 5.5}, "B2GP-PLYP-D3(BJ) against ωB97M-V": {"on_each_member's_sign": {"agree": 39, "disagree": 0}, "on_each_pair's_order": {"agree": 700, "disagree": 1, "too_close_to_tell": 40}, "mean_difference": 0.0269, "mean_absolute_difference_as_percent_of_the_mean_size": 2.4, "mean_absolute_difference_in_changes_between_members_as_percent_of_their_mean_size": 5.1}, "CCSD(T) against ωB97M-V": {"on_each_member's_sign": {"agree": 23, "disagree": 0}, "on_each_pair's_order": {"agree": 238, "disagree": 1, "too_close_to_tell": 14}, "mean_difference": 0.155, "mean_absolute_difference_as_percent_of_the_mean_size": 9.1, "mean_absolute_difference_in_changes_between_members_as_percent_of_their_mean_size": 6.8}}}, {"quantity": "the threshold at 0 K of dissociative ionisation, in eV", "methods_and_checks": ["A threshold is the least energy that an electron has to bring for the parts at rest, with no barrier or resonance calculated, and a negative one means that the step gives out energy. Single points in PySCF, in a triple-zeta basis with diffuse functions (quadruple zeta for CCSD(T)), on ωB97X-D3(BJ) structures, with a shared spin–orbit shift and, unless the value is vertical, zero-point energy. A member may never have been made. Each ion has the lowest form that any start reached. Other isomers weren't searched for, and may lie lower. The check that follows covers only the members that are marked as within it. On 16 measured thresholds of dissociative ionisation (of halomethanes, three hydrides and three carbonyls), ωB97M-V is off by a mean of 0.25 eV (2.1%), which passes the limit of 3% that was set beforehand, as do its trends."], "members": [{"member": "e⁻ + ZnCpCl → ZnCl⁺ + Cp + 2 e⁻ (X = Cp)", "ωB97M-V": 11.8, "PBE0-D3(BJ)": 11.78, "r²SCAN-D4": 11.88, "B2GP-PLYP-D3(BJ)": 11.84, "CCSD(T)": 12.11}, {"member": "e⁻ + Zn(allyl)Cl → ZnCl⁺ + allyl + 2 e⁻ (X = allyl, allyl)", "ωB97M-V": 11.36, "PBE0-D3(BJ)": 11.32, "r²SCAN-D4": 11.37, "B2GP-PLYP-D3(BJ)": 11.4, "CCSD(T)": 11.52}, {"member": "e⁻ + ZnHCl → ZnCl⁺ + H + 2 e⁻ (X = H)", "ωB97M-V": 12.3, "PBE0-D3(BJ)": 12.22, "r²SCAN-D4": 12.47, "B2GP-PLYP-D3(BJ)": 12.2, "CCSD(T)": 12.3}, {"member": "e⁻ + ZnMeCl → ZnCl⁺ + CH3 + 2 e⁻ (X = Me)", "ωB97M-V": 12.1, "PBE0-D3(BJ)": 12.07, "r²SCAN-D4": 12.14, "B2GP-PLYP-D3(BJ)": 12.05, "CCSD(T)": 12.17}, {"member": "e⁻ + ZnEtCl → ZnCl⁺ + C2H5 + 2 e⁻ (X = Et)", "ωB97M-V": 11.83, "PBE0-D3(BJ)": 11.79, "r²SCAN-D4": 11.86, "B2GP-PLYP-D3(BJ)": 11.81, "CCSD(T)": 11.96}, {"member": "e⁻ + Zn(CH2tBu)Cl → ZnCl⁺ + CH2tBu + 2 e⁻ (X = CH2tBu, neopentyl)", "ωB97M-V": 11.99, "PBE0-D3(BJ)": 11.95, "r²SCAN-D4": 12.04, "B2GP-PLYP-D3(BJ)": 11.99}, {"member": "e⁻ + Zn(CH2SiMe3)Cl → ZnCl⁺ + CH2SiMe3 + 2 e⁻ (X = CH2SiMe3, trimethylsilylmethyl)", "ωB97M-V": 12.13, "PBE0-D3(BJ)": 12.11, "r²SCAN-D4": 12.19, "B2GP-PLYP-D3(BJ)": 12.14}, {"member": "e⁻ + Zn(CH2Ph)Cl → ZnCl⁺ + CH2Ph + 2 e⁻ (X = CH2Ph, benzyl)", "note": "In the reference determinant of B2GP-PLYP-D3(BJ), CH2Ph is a mixture of spins (⟨S²⟩ is 0.95, against 0.75 for a pure doublet), which makes B2GP-PLYP-D3(BJ) less sure.", "ωB97M-V": 11.52, "PBE0-D3(BJ)": 11.48, "r²SCAN-D4": 11.54, "B2GP-PLYP-D3(BJ)": 11.68}, {"member": "e⁻ + Zn(SiCl3)Cl → ZnCl⁺ + SiCl3 + 2 e⁻ (X = SiCl3, trichlorosilyl)", "ωB97M-V": 11.99, "PBE0-D3(BJ)": 11.92, "r²SCAN-D4": 12.01, "B2GP-PLYP-D3(BJ)": 11.95, "CCSD(T)": 12.03}, {"member": "e⁻ + Zn(GeH3)Cl → ZnCl⁺ + GeH3 + 2 e⁻ (X = GeH3, germyl)", "ωB97M-V": 11.84, "PBE0-D3(BJ)": 11.89, "r²SCAN-D4": 12.01, "B2GP-PLYP-D3(BJ)": 11.9, "CCSD(T)": 11.92}, {"member": "e⁻ + ZnFCl → ZnCl⁺ + F + 2 e⁻ (X = F)", "ωB97M-V": 14.03, "PBE0-D3(BJ)": 13.96, "r²SCAN-D4": 14.25, "B2GP-PLYP-D3(BJ)": 14.04, "CCSD(T)": 14.15}, {"member": "e⁻ + ZnCl2 → ZnCl⁺ + Cl + 2 e⁻ (X = Cl)", "ωB97M-V": 13.28, "PBE0-D3(BJ)": 13.29, "r²SCAN-D4": 13.49, "B2GP-PLYP-D3(BJ)": 13.23, "CCSD(T)": 13.34}, {"member": "e⁻ + ZnClBr → ZnCl⁺ + Br + 2 e⁻ (X = Br)", "ωB97M-V": 12.68, "PBE0-D3(BJ)": 12.79, "r²SCAN-D4": 12.99, "B2GP-PLYP-D3(BJ)": 12.72, "CCSD(T)": 12.8}, {"member": "e⁻ + ZnClI → ZnCl⁺ + I + 2 e⁻ (X = I)", "ωB97M-V": 12.07, "PBE0-D3(BJ)": 12.21, "r²SCAN-D4": 12.37, "B2GP-PLYP-D3(BJ)": 12.14, "CCSD(T)": 12.16}, {"member": "e⁻ + ZnCl(NH2) → ZnCl⁺ + NH2 + 2 e⁻ (X = NH2, amido)", "ωB97M-V": 12.39, "PBE0-D3(BJ)": 12.33, "r²SCAN-D4": 12.46, "B2GP-PLYP-D3(BJ)": 12.38, "CCSD(T)": 12.5}, {"member": "e⁻ + ZnCl(NMe2) → ZnCl⁺ + NMe2 + 2 e⁻ (X = NMe2, dimethylamido)", "ωB97M-V": 11.7, "PBE0-D3(BJ)": 11.64, "r²SCAN-D4": 11.74, "B2GP-PLYP-D3(BJ)": 11.77, "CCSD(T)": 11.95}, {"member": "e⁻ + ZnCl(NEtMe) → ZnCl⁺ + NEtMe + 2 e⁻ (X = NEtMe, ethylmethylamido)", "ωB97M-V": 11.75, "PBE0-D3(BJ)": 11.7, "r²SCAN-D4": 11.82, "B2GP-PLYP-D3(BJ)": 11.83, "CCSD(T)": 12.03}, {"member": "e⁻ + ZnCl(NEt2) → ZnCl⁺ + NEt2 + 2 e⁻ (X = NEt2, diethylamido)", "ωB97M-V": 11.83, "PBE0-D3(BJ)": 11.79, "r²SCAN-D4": 11.92, "B2GP-PLYP-D3(BJ)": 11.92}, {"member": "e⁻ + ZnCl(NiPr2) → ZnCl⁺ + NiPr2 + 2 e⁻ (X = NiPr2, diisopropylamido)", "ωB97M-V": 11.9, "PBE0-D3(BJ)": 11.85, "r²SCAN-D4": 11.97, "B2GP-PLYP-D3(BJ)": 11.99}, {"member": "e⁻ + ZnCl(NC4H8) → ZnCl⁺ + NC4H8 + 2 e⁻ (X = NC4H8, pyrrolidino)", "ωB97M-V": 11.66, "PBE0-D3(BJ)": 11.61, "r²SCAN-D4": 11.7, "B2GP-PLYP-D3(BJ)": 11.76, "CCSD(T)": 11.95}, {"member": "e⁻ + ZnCl(NSi2H6) → ZnCl⁺ + NSi2H6 + 2 e⁻ (X = NSi2H6, disilylamido)", "ωB97M-V": 12.73, "PBE0-D3(BJ)": 12.68, "r²SCAN-D4": 12.78, "B2GP-PLYP-D3(BJ)": 12.88, "CCSD(T)": 13.01}, {"member": "e⁻ + ZnCl(hmds) → ZnCl⁺ + hmds + 2 e⁻ (X = hmds, bis(trimethylsilyl)amido)", "ωB97M-V": 12.81, "PBE0-D3(BJ)": 12.76, "r²SCAN-D4": 12.88, "B2GP-PLYP-D3(BJ)": 12.97}, {"member": "e⁻ + ZnCl(OH) → ZnCl⁺ + OH + 2 e⁻ (X = OH, hydroxo)", "ωB97M-V": 13.0, "PBE0-D3(BJ)": 12.94, "r²SCAN-D4": 13.15, "B2GP-PLYP-D3(BJ)": 13.03, "CCSD(T)": 13.16}, {"member": "e⁻ + ZnCl(OMe) → ZnCl⁺ + OCH3 + 2 e⁻ (X = OMe, methoxo)", "ωB97M-V": 12.3, "PBE0-D3(BJ)": 12.22, "r²SCAN-D4": 12.4, "B2GP-PLYP-D3(BJ)": 12.41, "CCSD(T)": 12.54}, {"member": "e⁻ + ZnCl(OEt) → ZnCl⁺ + OEt + 2 e⁻ (X = OEt, ethoxo)", "note": "OEt keeps 1 imaginary mode, of up to 64i cm⁻¹, which pushing the atoms that way didn't remove.", "ωB97M-V": 12.33, "PBE0-D3(BJ)": 12.25, "r²SCAN-D4": 12.45, "B2GP-PLYP-D3(BJ)": 12.44, "CCSD(T)": 12.61}, {"member": "e⁻ + ZnCl(OiPr) → ZnCl⁺ + OiPr + 2 e⁻ (X = OiPr, isopropoxo)", "ωB97M-V": 12.45, "PBE0-D3(BJ)": 12.38, "r²SCAN-D4": 12.57, "B2GP-PLYP-D3(BJ)": 12.57, "CCSD(T)": 12.74}, {"member": "e⁻ + ZnCl(OtBu) → ZnCl⁺ + OtBu + 2 e⁻ (X = OtBu, tert-butoxo)", "ωB97M-V": 12.49, "PBE0-D3(BJ)": 12.41, "r²SCAN-D4": 12.61, "B2GP-PLYP-D3(BJ)": 12.62}, {"member": "e⁻ + ZnCl(OCH2CF3) → ZnCl⁺ + OCH2CF3 + 2 e⁻ (X = OCH2CF3, 2,2,2-trifluoroethoxo)", "ωB97M-V": 12.59, "PBE0-D3(BJ)": 12.48, "r²SCAN-D4": 12.68, "B2GP-PLYP-D3(BJ)": 12.68}, {"member": "e⁻ + ZnCl(OPh) → ZnCl⁺ + OPh + 2 e⁻ (X = OPh, phenoxo)", "note": "In the reference determinant of B2GP-PLYP-D3(BJ), OPh is a mixture of spins (⟨S²⟩ is 0.97, against 0.75 for a pure doublet), which makes B2GP-PLYP-D3(BJ) less sure.", "ωB97M-V": 11.75, "PBE0-D3(BJ)": 11.72, "r²SCAN-D4": 11.88, "B2GP-PLYP-D3(BJ)": 12.01}, {"member": "e⁻ + ZnCl(OSiH3) → ZnCl⁺ + SiH3O + 2 e⁻ (X = OSiH3, siloxo)", "ωB97M-V": 13.22, "PBE0-D3(BJ)": 13.14, "r²SCAN-D4": 13.31, "B2GP-PLYP-D3(BJ)": 13.36, "CCSD(T)": 13.48}, {"member": "e⁻ + ZnCl(StBu) → ZnCl⁺ + StBu + 2 e⁻ (X = StBu, tert-butanethiolato)", "ωB97M-V": 12.28, "PBE0-D3(BJ)": 12.29, "r²SCAN-D4": 12.47, "B2GP-PLYP-D3(BJ)": 12.3}, {"member": "e⁻ + ZnCl(O2CH) → ZnCl⁺ + O2CH + 2 e⁻ (X = O2CH, formato)", "ωB97M-V": 13.33, "PBE0-D3(BJ)": 13.17, "r²SCAN-D4": 13.23, "B2GP-PLYP-D3(BJ)": 13.45, "CCSD(T)": 13.61}, {"member": "e⁻ + ZnCl(OAc) → ZnCl⁺ + OAc + 2 e⁻ (X = OAc, acetato)", "ωB97M-V": 13.3, "PBE0-D3(BJ)": 13.1, "r²SCAN-D4": 13.15, "B2GP-PLYP-D3(BJ)": 13.24, "CCSD(T)": 13.51}, {"member": "e⁻ + ZnCl(acac) → ZnCl⁺ + acac + 2 e⁻ (X = acac, acetylacetonato)", "ωB97M-V": 13.01, "PBE0-D3(BJ)": 13.0, "r²SCAN-D4": 13.2, "B2GP-PLYP-D3(BJ)": 13.18}, {"member": "e⁻ + ZnCl(hfac) → ZnCl⁺ + hfac + 2 e⁻ (X = hfac, hexafluoroacetylacetonato)", "ωB97M-V": 13.12, "PBE0-D3(BJ)": 13.14, "r²SCAN-D4": 13.33, "B2GP-PLYP-D3(BJ)": 13.36}, {"member": "e⁻ + ZnCl(Me-amd) → ZnCl⁺ + Me-amd + 2 e⁻ (X = Me-amd, N,N'-dimethylacetamidinato)", "ωB97M-V": 12.57, "PBE0-D3(BJ)": 12.53, "r²SCAN-D4": 12.64, "B2GP-PLYP-D3(BJ)": 12.75}, {"member": "e⁻ + ZnCl(iPr-amd) → ZnCl⁺ + iPr-amd + 2 e⁻ (X = iPr-amd, N,N'-diisopropylacetamidinato)", "ωB97M-V": 12.68, "PBE0-D3(BJ)": 12.65, "r²SCAN-D4": 12.75, "B2GP-PLYP-D3(BJ)": 12.87}, {"member": "e⁻ + ZnCl(dmae) → ZnCl⁺ + dmae + 2 e⁻ (X = dmae, 2-dimethylaminoethoxo)", "ωB97M-V": 13.11, "PBE0-D3(BJ)": 12.94, "r²SCAN-D4": 13.02, "B2GP-PLYP-D3(BJ)": 13.3}, {"member": "e⁻ + ZnCl(dmp) → ZnCl⁺ + dmp + 2 e⁻ (X = dmp, 3-dimethylaminopropyl)", "ωB97M-V": 12.47, "PBE0-D3(BJ)": 12.41, "r²SCAN-D4": 12.52, "B2GP-PLYP-D3(BJ)": 12.5}], "agreement": {"margin": 0.05, "all methods": {"on_each_member's_sign": {"agree": 39, "disagree": 0}, "on_each_pair's_order": {"agree": 654, "disagree": 28, "too_close_to_tell": 59}}, "PBE0-D3(BJ) against ωB97M-V": {"on_each_member's_sign": {"agree": 39, "disagree": 0}, "on_each_pair's_order": {"agree": 692, "disagree": 2, "too_close_to_tell": 47}, "mean_difference": -0.0456, "mean_absolute_difference_as_percent_of_the_mean_size": 0.5, "mean_absolute_difference_in_changes_between_members_as_percent_of_their_mean_size": 9.2}, "r²SCAN-D4 against ωB97M-V": {"on_each_member's_sign": {"agree": 39, "disagree": 0}, "on_each_pair's_order": {"agree": 680, "disagree": 8, "too_close_to_tell": 53}, "mean_difference": 0.091, "mean_absolute_difference_as_percent_of_the_mean_size": 0.9, "mean_absolute_difference_in_changes_between_members_as_percent_of_their_mean_size": 14.9}, "B2GP-PLYP-D3(BJ) against ωB97M-V": {"on_each_member's_sign": {"agree": 39, "disagree": 0}, "on_each_pair's_order": {"agree": 681, "disagree": 11, "too_close_to_tell": 49}, "mean_difference": 0.0762, "mean_absolute_difference_as_percent_of_the_mean_size": 0.8, "mean_absolute_difference_in_changes_between_members_as_percent_of_their_mean_size": 14.2}, "CCSD(T) against ωB97M-V": {"on_each_member's_sign": {"agree": 23, "disagree": 0}, "on_each_pair's_order": {"agree": 226, "disagree": 5, "too_close_to_tell": 22}, "mean_difference": 0.179, "mean_absolute_difference_as_percent_of_the_mean_size": 1.4, "mean_absolute_difference_in_changes_between_members_as_percent_of_their_mean_size": 14.5}}}, {"quantity": "the threshold at 0 K of dissociative attachment, with the electron on what remains, in eV", "methods_and_checks": ["A threshold is the least energy that an electron has to bring for the parts at rest, with no barrier or resonance calculated, and a negative one means that the step gives out energy. Single points in PySCF, in a triple-zeta basis with diffuse functions (quadruple zeta for CCSD(T)), on ωB97X-D3(BJ) structures, with a shared spin–orbit shift and, unless the value is vertical, zero-point energy. A member may never have been made. Each ion has the lowest form that any start reached. Other isomers weren't searched for, and may lie lower. Thresholds of attachment aren't checked against measurements."], "members": [{"member": "e⁻ + ZnCpCl → ZnCl⁻ + Cp (X = Cp)", "ωB97M-V": 0.77, "PBE0-D3(BJ)": 0.75, "r²SCAN-D4": 0.7, "B2GP-PLYP-D3(BJ)": 0.82, "CCSD(T)": 1.09}, {"member": "e⁻ + Zn(allyl)Cl → ZnCl⁻ + allyl (X = allyl, allyl)", "ωB97M-V": 0.33, "PBE0-D3(BJ)": 0.29, "r²SCAN-D4": 0.19, "B2GP-PLYP-D3(BJ)": 0.38, "CCSD(T)": 0.5}, {"member": "e⁻ + ZnHCl → ZnCl⁻ + H (X = H)", "ωB97M-V": 1.27, "PBE0-D3(BJ)": 1.19, "r²SCAN-D4": 1.29, "B2GP-PLYP-D3(BJ)": 1.18, "CCSD(T)": 1.28}, {"member": "e⁻ + ZnMeCl → ZnCl⁻ + CH3 (X = Me)", "ωB97M-V": 1.07, "PBE0-D3(BJ)": 1.04, "r²SCAN-D4": 0.96, "B2GP-PLYP-D3(BJ)": 1.02, "CCSD(T)": 1.15}, {"member": "e⁻ + ZnEtCl → ZnCl⁻ + C2H5 (X = Et)", "ωB97M-V": 0.8, "PBE0-D3(BJ)": 0.76, "r²SCAN-D4": 0.68, "B2GP-PLYP-D3(BJ)": 0.79, "CCSD(T)": 0.94}, {"member": "e⁻ + Zn(CH2tBu)Cl → ZnCl⁻ + CH2tBu (X = CH2tBu, neopentyl)", "ωB97M-V": 0.96, "PBE0-D3(BJ)": 0.92, "r²SCAN-D4": 0.86, "B2GP-PLYP-D3(BJ)": 0.97}, {"member": "e⁻ + Zn(CH2SiMe3)Cl → ZnCl⁻ + CH2SiMe3 (X = CH2SiMe3, trimethylsilylmethyl)", "ωB97M-V": 1.1, "PBE0-D3(BJ)": 1.08, "r²SCAN-D4": 1.01, "B2GP-PLYP-D3(BJ)": 1.12}, {"member": "e⁻ + Zn(CH2Ph)Cl → ZnCl⁻ + CH2Ph (X = CH2Ph, benzyl)", "note": "In the reference determinant of B2GP-PLYP-D3(BJ), CH2Ph is a mixture of spins (⟨S²⟩ is 0.95, against 0.75 for a pure doublet), which makes B2GP-PLYP-D3(BJ) less sure.", "ωB97M-V": 0.48, "PBE0-D3(BJ)": 0.45, "r²SCAN-D4": 0.36, "B2GP-PLYP-D3(BJ)": 0.65}, {"member": "e⁻ + Zn(SiCl3)Cl → ZnCl⁻ + SiCl3 (X = SiCl3, trichlorosilyl)", "ωB97M-V": 0.95, "PBE0-D3(BJ)": 0.89, "r²SCAN-D4": 0.83, "B2GP-PLYP-D3(BJ)": 0.93, "CCSD(T)": 1.02}, {"member": "e⁻ + Zn(GeH3)Cl → ZnCl⁻ + GeH3 (X = GeH3, germyl)", "ωB97M-V": 0.81, "PBE0-D3(BJ)": 0.86, "r²SCAN-D4": 0.83, "B2GP-PLYP-D3(BJ)": 0.88, "CCSD(T)": 0.9}, {"member": "e⁻ + ZnFCl → ZnCl⁻ + F (X = F)", "ωB97M-V": 3.0, "PBE0-D3(BJ)": 2.93, "r²SCAN-D4": 3.07, "B2GP-PLYP-D3(BJ)": 3.02, "CCSD(T)": 3.14}, {"member": "e⁻ + ZnCl2 → ZnCl⁻ + Cl (X = Cl)", "ωB97M-V": 2.25, "PBE0-D3(BJ)": 2.26, "r²SCAN-D4": 2.32, "B2GP-PLYP-D3(BJ)": 2.21, "CCSD(T)": 2.32}, {"member": "e⁻ + ZnClBr → ZnCl⁻ + Br (X = Br)", "ωB97M-V": 1.65, "PBE0-D3(BJ)": 1.76, "r²SCAN-D4": 1.81, "B2GP-PLYP-D3(BJ)": 1.7, "CCSD(T)": 1.79}, {"member": "e⁻ + ZnClI → ZnCl⁻ + I (X = I)", "ωB97M-V": 1.04, "PBE0-D3(BJ)": 1.18, "r²SCAN-D4": 1.19, "B2GP-PLYP-D3(BJ)": 1.12, "CCSD(T)": 1.14}, {"member": "e⁻ + ZnCl(NH2) → ZnCl⁻ + NH2 (X = NH2, amido)", "ωB97M-V": 1.35, "PBE0-D3(BJ)": 1.3, "r²SCAN-D4": 1.28, "B2GP-PLYP-D3(BJ)": 1.36, "CCSD(T)": 1.48}, {"member": "e⁻ + ZnCl(NMe2) → ZnCl⁻ + NMe2 (X = NMe2, dimethylamido)", "ωB97M-V": 0.66, "PBE0-D3(BJ)": 0.61, "r²SCAN-D4": 0.56, "B2GP-PLYP-D3(BJ)": 0.75, "CCSD(T)": 0.93}, {"member": "e⁻ + ZnCl(NEtMe) → ZnCl⁻ + NEtMe (X = NEtMe, ethylmethylamido)", "ωB97M-V": 0.72, "PBE0-D3(BJ)": 0.67, "r²SCAN-D4": 0.65, "B2GP-PLYP-D3(BJ)": 0.81, "CCSD(T)": 1.02}, {"member": "e⁻ + ZnCl(NEt2) → ZnCl⁻ + NEt2 (X = NEt2, diethylamido)", "ωB97M-V": 0.8, "PBE0-D3(BJ)": 0.76, "r²SCAN-D4": 0.74, "B2GP-PLYP-D3(BJ)": 0.9}, {"member": "e⁻ + ZnCl(NiPr2) → ZnCl⁻ + NiPr2 (X = NiPr2, diisopropylamido)", "ωB97M-V": 0.87, "PBE0-D3(BJ)": 0.82, "r²SCAN-D4": 0.79, "B2GP-PLYP-D3(BJ)": 0.97}, {"member": "e⁻ + ZnCl(NC4H8) → ZnCl⁻ + NC4H8 (X = NC4H8, pyrrolidino)", "ωB97M-V": 0.63, "PBE0-D3(BJ)": 0.58, "r²SCAN-D4": 0.52, "B2GP-PLYP-D3(BJ)": 0.74, "CCSD(T)": 0.93}, {"member": "e⁻ + ZnCl(NSi2H6) → ZnCl⁻ + NSi2H6 (X = NSi2H6, disilylamido)", "ωB97M-V": 1.7, "PBE0-D3(BJ)": 1.65, "r²SCAN-D4": 1.6, "B2GP-PLYP-D3(BJ)": 1.85, "CCSD(T)": 1.99}, {"member": "e⁻ + ZnCl(hmds) → ZnCl⁻ + hmds (X = hmds, bis(trimethylsilyl)amido)", "ωB97M-V": 1.78, "PBE0-D3(BJ)": 1.73, "r²SCAN-D4": 1.7, "B2GP-PLYP-D3(BJ)": 1.95}, {"member": "e⁻ + ZnCl(OH) → ZnCl⁻ + OH (X = OH, hydroxo)", "ωB97M-V": 1.97, "PBE0-D3(BJ)": 1.91, "r²SCAN-D4": 1.97, "B2GP-PLYP-D3(BJ)": 2.01, "CCSD(T)": 2.14}, {"member": "e⁻ + ZnCl(OMe) → ZnCl⁻ + OCH3 (X = OMe, methoxo)", "ωB97M-V": 1.27, "PBE0-D3(BJ)": 1.19, "r²SCAN-D4": 1.22, "B2GP-PLYP-D3(BJ)": 1.38, "CCSD(T)": 1.53}, {"member": "e⁻ + ZnCl(OEt) → ZnCl⁻ + OEt (X = OEt, ethoxo)", "note": "OEt keeps 1 imaginary mode, of up to 64i cm⁻¹, which pushing the atoms that way didn't remove.", "ωB97M-V": 1.3, "PBE0-D3(BJ)": 1.22, "r²SCAN-D4": 1.27, "B2GP-PLYP-D3(BJ)": 1.42, "CCSD(T)": 1.59}, {"member": "e⁻ + ZnCl(OiPr) → ZnCl⁻ + OiPr (X = OiPr, isopropoxo)", "ωB97M-V": 1.42, "PBE0-D3(BJ)": 1.35, "r²SCAN-D4": 1.4, "B2GP-PLYP-D3(BJ)": 1.55, "CCSD(T)": 1.72}, {"member": "e⁻ + ZnCl(OtBu) → ZnCl⁻ + OtBu (X = OtBu, tert-butoxo)", "ωB97M-V": 1.46, "PBE0-D3(BJ)": 1.38, "r²SCAN-D4": 1.43, "B2GP-PLYP-D3(BJ)": 1.6}, {"member": "e⁻ + ZnCl(OCH2CF3) → ZnCl⁻ + OCH2CF3 (X = OCH2CF3, 2,2,2-trifluoroethoxo)", "ωB97M-V": 1.56, "PBE0-D3(BJ)": 1.45, "r²SCAN-D4": 1.5, "B2GP-PLYP-D3(BJ)": 1.66}, {"member": "e⁻ + ZnCl(OPh) → ZnCl⁻ + OPh (X = OPh, phenoxo)", "note": "In the reference determinant of B2GP-PLYP-D3(BJ), OPh is a mixture of spins (⟨S²⟩ is 0.97, against 0.75 for a pure doublet), which makes B2GP-PLYP-D3(BJ) less sure.", "ωB97M-V": 0.72, "PBE0-D3(BJ)": 0.69, "r²SCAN-D4": 0.7, "B2GP-PLYP-D3(BJ)": 0.99}, {"member": "e⁻ + ZnCl(OSiH3) → ZnCl⁻ + SiH3O (X = OSiH3, siloxo)", "ωB97M-V": 2.19, "PBE0-D3(BJ)": 2.11, "r²SCAN-D4": 2.13, "B2GP-PLYP-D3(BJ)": 2.34, "CCSD(T)": 2.47}, {"member": "e⁻ + ZnCl(StBu) → ZnCl⁻ + StBu (X = StBu, tert-butanethiolato)", "ωB97M-V": 1.25, "PBE0-D3(BJ)": 1.26, "r²SCAN-D4": 1.29, "B2GP-PLYP-D3(BJ)": 1.28}, {"member": "e⁻ + ZnCl(O2CH) → ZnCl⁻ + O2CH (X = O2CH, formato)", "ωB97M-V": 2.3, "PBE0-D3(BJ)": 2.14, "r²SCAN-D4": 2.06, "B2GP-PLYP-D3(BJ)": 2.43, "CCSD(T)": 2.59}, {"member": "e⁻ + ZnCl(OAc) → ZnCl⁻ + OAc (X = OAc, acetato)", "ωB97M-V": 2.27, "PBE0-D3(BJ)": 2.07, "r²SCAN-D4": 1.97, "B2GP-PLYP-D3(BJ)": 2.22, "CCSD(T)": 2.5}, {"member": "e⁻ + ZnCl(acac) → ZnCl⁻ + acac (X = acac, acetylacetonato)", "ωB97M-V": 1.98, "PBE0-D3(BJ)": 1.97, "r²SCAN-D4": 2.03, "B2GP-PLYP-D3(BJ)": 2.16}, {"member": "e⁻ + ZnCl(hfac) → ZnCl⁻ + hfac (X = hfac, hexafluoroacetylacetonato)", "ωB97M-V": 2.09, "PBE0-D3(BJ)": 2.11, "r²SCAN-D4": 2.15, "B2GP-PLYP-D3(BJ)": 2.34}, {"member": "e⁻ + ZnCl(Me-amd) → ZnCl⁻ + Me-amd (X = Me-amd, N,N'-dimethylacetamidinato)", "ωB97M-V": 1.54, "PBE0-D3(BJ)": 1.5, "r²SCAN-D4": 1.46, "B2GP-PLYP-D3(BJ)": 1.73}, {"member": "e⁻ + ZnCl(iPr-amd) → ZnCl⁻ + iPr-amd (X = iPr-amd, N,N'-diisopropylacetamidinato)", "ωB97M-V": 1.64, "PBE0-D3(BJ)": 1.62, "r²SCAN-D4": 1.57, "B2GP-PLYP-D3(BJ)": 1.85}, {"member": "e⁻ + ZnCl(dmae) → ZnCl⁻ + dmae (X = dmae, 2-dimethylaminoethoxo)", "ωB97M-V": 2.07, "PBE0-D3(BJ)": 1.91, "r²SCAN-D4": 1.84, "B2GP-PLYP-D3(BJ)": 2.28}, {"member": "e⁻ + ZnCl(dmp) → ZnCl⁻ + dmp (X = dmp, 3-dimethylaminopropyl)", "ωB97M-V": 1.44, "PBE0-D3(BJ)": 1.38, "r²SCAN-D4": 1.34, "B2GP-PLYP-D3(BJ)": 1.48}], "agreement": {"margin": 0.05, "all methods": {"on_each_member's_sign": {"agree": 39, "disagree": 0}, "on_each_pair's_order": {"agree": 654, "disagree": 29, "too_close_to_tell": 58}}, "PBE0-D3(BJ) against ωB97M-V": {"on_each_member's_sign": {"agree": 39, "disagree": 0}, "on_each_pair's_order": {"agree": 693, "disagree": 2, "too_close_to_tell": 46}, "mean_difference": -0.0441, "mean_absolute_difference_as_percent_of_the_mean_size": 4.5, "mean_absolute_difference_in_changes_between_members_as_percent_of_their_mean_size": 9.1}, "r²SCAN-D4 against ωB97M-V": {"on_each_member's_sign": {"agree": 39, "disagree": 0}, "on_each_pair's_order": {"agree": 682, "disagree": 9, "too_close_to_tell": 50}, "mean_difference": -0.0562, "mean_absolute_difference_as_percent_of_the_mean_size": 6.5, "mean_absolute_difference_in_changes_between_members_as_percent_of_their_mean_size": 14.7}, "B2GP-PLYP-D3(BJ) against ωB97M-V": {"on_each_member's_sign": {"agree": 39, "disagree": 0}, "on_each_pair's_order": {"agree": 681, "disagree": 10, "too_close_to_tell": 50}, "mean_difference": 0.0867, "mean_absolute_difference_as_percent_of_the_mean_size": 7.3, "mean_absolute_difference_in_changes_between_members_as_percent_of_their_mean_size": 14.2}, "CCSD(T) against ωB97M-V": {"on_each_member's_sign": {"agree": 23, "disagree": 0}, "on_each_pair's_order": {"agree": 227, "disagree": 4, "too_close_to_tell": 22}, "mean_difference": 0.193, "mean_absolute_difference_as_percent_of_the_mean_size": 14.0, "mean_absolute_difference_in_changes_between_members_as_percent_of_their_mean_size": 14.3}}}]}